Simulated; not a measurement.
{"formula": "Nb2W", "space_group": "I4/mmm", "property": "electric field gradients and quadrupole couplings", "method": {"name": "r²SCAN", "program": "dft", "known_error": "In our tests on 74 crystals, 83 quadrupole couplings of various elements lay typically 10% from the measured ones, and within 25% four times in five, though small ones can be far off."}, "notes": ["The gradients are for atoms at rest. Vzz is the tensor's principal value of largest size. A coupling is the size of eQVzz/h, for the isotope's tabulated quadrupole moment Q (Stone, IAEA, INDC(NDS)-0833, 2021).", "Spin–orbit coupling is left out, which can move the gradients at and beside W. In our tests it moved some heavy elements' by next to nothing, and Bi's in Bi₂Se₃ by over half.", "We haven't compared a gradient at W with measurement, so the known error doesn't cover it."], "caution": "Some of these results are doubtful; see the notes after them.", "structure": {"cell": {"a": 3.238, "c": 9.846}, "sites": [["Nb", "4e", 0, 0, 0.3382], ["W", "2a", 0, 0, 0]], "relaxed_in": "r²SCAN", "starting_structure": "a calculated one from the Alexandria database"}, "values": {"sites": {"Nb": {"Vzz_1e21_V_per_m2": -0.16, "asymmetry": 0.0, "Vzz_axis": "along c", "isotope": "93Nb", "quadrupole_coupling_size_MHz": 1.23, "highest_NQR_line_MHz": 0.205}, "W": {"Vzz_1e21_V_per_m2": 0.94, "asymmetry": 0.0}}}, "ground_state": {"method": "r²SCAN", "program": "dft", "energy_above_hull_meV_per_atom": 14, "magnetic_order": "none"}, "notes_on_the_results": {"notes": ["At Nb, a coarser mesh of k-points changes the gradient by 21%.", "By Löwdin's projections, Nb's d orbitals hold 4.36 electrons, and dxy + dx²−y² − (dxz + dyz)/2 − dz² is 0.00, with z along the axis of Vzz. These counts move charge from anions to cations, so they compare only between sites with like neighbours, and to about 0.03 electron. A positive imbalance makes Vzz more positive, but uneven p orbitals, which aren't counted, often outweigh it.", "At W, a coarser mesh of k-points may change the gradient by up to a quarter, or by 0.04 × 10²¹ V/m² where it is small."]}, "run_times": {"this_property": ["r²SCAN single point with electric field gradients (3 atoms, 21,600 k-points): 9 s on 16 vCPUs (AMD EPYC).", "r²SCAN single point with electric field gradients (3 atoms, 7,776 k-points): 13 s on 4 vCPUs (AMD EPYC).", "r²SCAN single point (3 atoms, 3,969 k-points): 9 s on 4 vCPUs (AMD EPYC).", "Together these used 3.9 vCPU-minutes."]}}